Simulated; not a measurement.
{"formula": "Mn2P3O10", "space_group": "P-1", "property": "effective masses", "method": {"name": "r²SCAN+U without spin–orbit coupling or phonons, as the bare bands' conductivity masses, averaged over each edge's carriers at 300 K", "program": "The DFT code and BoltzTraP2 26.3.1"}, "notes": ["A carrier's mass is the harmonic mean over directions.", "The distance to the next band is the least at one k-point, among the states within 0.1 eV of the edge.", "A density-of-states mass is that of one band with both spins which would hold as many carriers.", "The moments are held in their order, which a real crystal may have lost at 300 K. Another order, even of nearly the same energy, can halve or double a heavy mass.", "These masses can depend strongly on the U, and with the same U two codes differed by a quarter in one of our tests. Real carriers in such a crystal may hop as small polarons, which are left out.", "Coordinates of k are in the reciprocal axes of the conventional cell.", "The remaining notes are on the crystal's structure and ground state.", "In our tests on oxides, the gap in r²SCAN with a U missed measured ones by 0.5 eV on average, and was about as often too wide as too narrow.", "r²SCAN+U can choose the wrong magnetic order, or give one to a crystal that really has none."], "caution": "Some of these results are doubtful; see the notes after them.", "values": {"electron_mass_mₑ": 7.6, "electron_masses_by_direction_mₑ": {"at 20° from [11−1]": 3.7, "at 9° from [111]": 13, "at 9° from [1−10]": 20}, "electron_density_of_states_mass_mₑ": 6.0, "effective_density_of_conduction_states_at_300_K_per_cm3": 3.7e+20, "conduction_bottom_at": "near k = (−0.37, 0.22, 0.06)", "distance_to_the_next_conduction_band_of_its_spin_eV": 0.06, "distance_to_the_conduction_bottom_of_the_other_spin_eV": 2.29, "hole_mass_mₑ": 7.0, "hole_masses_by_direction_mₑ": {"at 16° from [11−1]": 3.5, "at 23° from [1−11]": 9.6, "at 16° from [1−1−1]": 27}, "hole_density_of_states_mass_mₑ": 5.1, "effective_density_of_valence_states_at_300_K_per_cm3": 2.9e+20, "valence_top_at": "zone-boundary point k = (0, 0.5, 0.5)", "distance_to_the_next_valence_band_of_its_spin_eV": 0.09, "distance_to_the_valence_top_of_the_other_spin_eV": 1.18}, "structure": {"cell": {"a": 7.788, "b": 8.437, "c": 8.474, "alpha": 62.84, "beta": 70.95, "gamma": 72.27}, "sites": [["Mn", "2i", 0.0164, 0.2117, 0.2359], ["Mn", "2i", 0.48, 0.7411, 0.7995], ["P", "2i", 0.1887, 0.1017, 0.5668], ["P", "2i", 0.2262, 0.1051, 0.8894], ["P", "2i", 0.2949, 0.4064, 0.9059], ["O", "2i", 0.0273, 0.1809, 0.4743], ["O", "2i", 0.0732, 0.1196, 0.0495], ["O", "2i", 0.1269, 0.1743, 0.7271], ["O", "2i", 0.1332, 0.5369, 0.8329], ["O", "2i", 0.207, 0.8917, 0.6629], ["O", "2i", 0.2466, 0.3024, 0.1183], ["O", "2i", 0.3501, 0.2515, 0.8278], ["O", "2i", 0.3505, 0.9268, 0.9138], ["O", "2i", 0.3687, 0.1576, 0.455], ["O", "2i", 0.4666, 0.4795, 0.8585]], "relaxed_in": "r²SCAN+U (U = 1.7 eV on Mn)", "starting_structure": "a calculated one from the Materials Project"}, "ground_state": {"method": "r²SCAN+U", "program": "dft", "energy_above_hull_meV_per_atom": 43, "magnetic_order": "ferromagnetic"}, "notes_on_the_results": {"notes": ["The gap of these bands, 1.30 eV, is well under HSE06's, 2.52, but HSE06 can overstate the gaps of such compounds, so either may be the nearer.", "The remaining notes are on the crystal's structure and ground state.", "The crystal's relaxation began in space group C2/c with 30 atoms in the primitive cell, and didn't keep that symmetry."], "on_the_method": {"known_error": "We have no test on magnets or on bands as narrow as its electrons' and holes', whose masses depend strongly on the functional and the U, and whose real carriers often hop as small polarons."}}, "run_times": {"this_property": ["r²SCAN+U single point with band energies, 6 runs (30 atoms, 100 k-points, spin-polarised): from 26 s (bands at 1 k-point) to 2.0 min (bands at 306 k-points) on 16 vCPUs, summing to 7.2 min.", "BoltzTraP2, band interpolation and Boltzmann transport (30 atoms, 7 bands, 360 irreducible k-points): 6 s on 4 vCPUs (AMD EPYC).", "Together these used 1.9 vCPU-hours."]}}